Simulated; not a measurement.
{"formula": "Tl6Br5F", "space_group": "C2/m", "property": "refractive index and optical absorption", "method": {"name": "r²SCAN+rVV10 by independent particles, moved to HSE06's gap, without excitons, local fields, phonons or spin–orbit coupling", "program": "dft", "known_error": "In our tests on 54 crystals with direct gaps over 1.2 eV, it missed the refractive index measured below the gap by 3% on average, while Abbe numbers were about a quarter too high, and absorption near the edge was often only half the measured."}, "notes": ["If p, d or f levels of Tl form a band edge, spin–orbit coupling mixes them, which can shrink the spread between polarisations.", "The onsets share the error of HSE06's gap. In our tests on ten halides of Tl or Pb, HSE06 without spin–orbit coupling missed the measured gap by 0.3 eV on average, either way.", "In our tests on five halides of Tl or Pb, HSE06's gap with the coupling was 0.4 to 1.0 eV narrower than the measured one.", "The remaining notes are on the crystal's structure and ground state.", "Without spin–orbit coupling, the gap in r²SCAN+rVV10 of a halide of Tl or Pb is typically about 10% too narrow.", "With spin–orbit coupling a gap in r²SCAN+rVV10 is usually too narrow, so it needn't be nearer the real one than the gap without."], "caution": "Some of these results are doubtful; see the notes after them.", "values": {"refractive_index_at_long_wavelengths": 2.27, "electronic_permittivity": 5.16, "refractive_index_at_589_nm": 2.43, "refractive_index_at_589_nm_by_polarisation": {"at 24° from c": 2.4, "along b": 2.43, "at 47° from a": 2.46}, "birefringence_at_long_wavelengths": 0.034, "birefringence_at_589_nm": 0.052, "abbe_number": null, "onset_of_direct_absorption_at_1_per_μm_eV": 2.79, "onset_above_band_gap_eV": 0.36, "onset_of_direct_absorption_at_10_per_μm_eV": 3.51, "direct_absorption_at_589_nm_per_μm": 0, "efficiency_of_an_ideal_solar_cell_0.5_μm_thick_by_direct_absorption_percent": 8.9}, "structure": {"cell": {"a": 7.553, "b": 14.17, "c": 7.802, "beta": 112.74}, "sites": [["Tl", "4i", 0.3113, 0, 0.7404], ["Tl", "8j", 0.2165, 0.3487, 0.7229], ["Br", "2a", 0, 0, 0], ["Br", "4g", 0, 0.3051, 0], ["Br", "4h", 0, 0.1492, 0.5], ["F", "2d", 0, 0.5, 0.5]], "relaxed_in": "r²SCAN+rVV10", "starting_structure": "a calculated one from the Alexandria database"}, "ground_state": {"method": "r²SCAN+rVV10", "program": "dft", "energy_above_hull_meV_per_atom": 52, "magnetic_order": "none"}, "notes_on_the_results": {"notes": ["Every transition is moved up by 0.39 eV, which makes the least direct gap 2.45 eV, as in HSE06. The band gap in HSE06 is 2.43 eV, and without phonons nothing is absorbed between the two.", "The transition across r²SCAN+rVV10's least direct gap, at Γ, is allowed: its Kane energy 2|p|²/m is 1.58 eV, as a mean over polarisations.", "Direct absorption that is under 1 per μm, but can still matter in a thick piece, begins at the least direct gap of 2.45 eV.", "Some polarisation reaches 1 per μm at 2.49 eV, and at 2.92 eV all of them do, a spread of 0.43 eV. The first polarisation lies nearly perpendicular to the ab plane and the last along b, 90° apart.", "Up to 9 eV, the mean ε₂, smoothed by 0.1 eV, has a peak of 8.1 at 5.1 eV.", "The mean index rises by 0.1601 from 656 to 486 nm, for an Abbe number of 8.9, which doesn't count, since the crystal absorbs at or near those wavelengths.", "Sunlight (AM1.5G) offers 7.2 mA/cm² above the band gap of 2.43 eV, of which a film 500 nm thick on a mirror, with no reflection at its front, absorbs 4.6. With only the radiative loss of a perfect absorber with that gap, a film's efficiency would be 8.9%.", "Spin–orbit coupling, which is left out, narrows the least direct gap by 0.20 eV, and may move the onsets by as much."]}, "run_times": {"this_property": ["HSE06 single point with band energies (12 atoms, 3×3×3 k-mesh, bands at 3 k-points): 24 s on 16 vCPUs (Intel Xeon).", "r²SCAN+rVV10 single point with independent-particle optics (12 atoms, 48 k-points, 12-point k-mesh for the optics, 127 bands, k·p interpolation between the k-points): 2.0 min on 4 vCPUs (Intel Xeon).", "r²SCAN+rVV10 single point with independent-particle optics (12 atoms, 48 k-points, 1 k-point for the optics, 24 empty bands): 80 s on 4 vCPUs (Intel Xeon).", "Together these used 20 vCPU-minutes."]}}